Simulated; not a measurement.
{"formula": "SrIr2Zn2B", "space_group": "P4/mmm", "property": "electric field gradients and quadrupole couplings", "method": {"name": "r²SCAN", "program": "dft", "known_error": "These runs use's own PAW data, which differ from the ground state's."}, "notes": ["The gradients are for atoms at rest. Vzz is the tensor's principal value of largest size. A coupling is the size of eQVzz/h, for the isotope's tabulated quadrupole moment Q (Stone, IAEA, INDC(NDS)-0833, 2021).", "Spin–orbit coupling is left out, which can move the gradients at and beside Ir. In our tests it moved some heavy elements' by next to nothing, and Bi's in Bi₂Se₃ by over half."], "caution": "Some of these results are doubtful; see the notes after them.", "structure": {"cell": {"a": 4.147, "c": 5.783}, "sites": [["Sr", "1a", 0, 0, 0], ["Ir", "2e", 0, 0.5, 0.5], ["Zn", "2h", 0.5, 0.5, 0.2235], ["B", "1b", 0, 0, 0.5]], "relaxed_in": "r²SCAN", "starting_structure": "a calculated one from the Alexandria database"}, "values": {"sites": {"Sr": {"Vzz_1e21_V_per_m2": -4.67, "asymmetry": 0.0, "isotope": "87Sr", "quadrupole_coupling_size_MHz": 34.4, "highest_NQR_line_MHz": 5.74}, "Ir": {"Vzz_1e21_V_per_m2": -23.8, "asymmetry": 0.51, "Vzz_axis": "at right angles to c (towards a neighbouring B)", "isotope": "191Ir", "quadrupole_coupling_size_MHz": 470, "highest_NQR_line_MHz": 245}, "Zn": {"Vzz_1e21_V_per_m2": -5.88, "asymmetry": 0.0, "isotope": "67Zn", "quadrupole_coupling_size_MHz": 17.3, "highest_NQR_line_MHz": 5.2}, "B": {"Vzz_1e21_V_per_m2": 2.05, "asymmetry": 0.0, "isotope": "11B", "quadrupole_coupling_size_MHz": 2.01, "highest_NQR_line_MHz": 1.01}}}, "ground_state": {"method": "r²SCAN", "program": "dft", "energy_above_hull_meV_per_atom": 10, "magnetic_order": "none"}, "notes_on_the_results": {"notes": ["By Löwdin's projections in the DFT code, Ir's d orbitals hold 8.13 electrons, and dxy + dx²−y² − (dxz + dyz)/2 − dz² is +0.47, with z along the axis of Vzz. These counts move charge from anions to cations, so they compare only between sites with like neighbours, and to about 0.03 electron. A positive imbalance makes Vzz more positive, but uneven p orbitals, which aren't counted, often outweigh it.", "The gradient at Ir is less sure than the known error says.", "At Sr, Zn and B, a coarser mesh of k-points may change the gradient by up to a quarter, or by 0.04 × 10²¹ V/m² where it is small."]}, "run_times": {"this_property": ["r²SCAN single point with electric field gradients (6 atoms, 3,920 k-points): 37 s on 4 vCPUs (Intel Xeon).", "r²SCAN single point with electric field gradients on a coarser k-mesh as a check (6 atoms, 1,936 k-points): 18 s on 4 vCPUs (Intel Xeon).", "r²SCAN single point (6 atoms, 864 k-points): 17 s on 4 vCPUs (AMD EPYC).", "Together these used 4.8 vCPU-minutes."]}}